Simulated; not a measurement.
{"formula": "Sb2Te3", "space_group": "R-3m", "property": "relaxed structure and ground state", "method": {"name": "BLYP", "program": "dft", "in_general": "The crystal is relaxed with density functional theory in a plane-wave PAW code, using BLYP, a GGA functional, with spin. DFT starts from a learned potential's guess (PET-MAD or PET-OMat) where that lies near the starting structure, and from the starting structure too where the guess goes far. A few collinear magnetic orders are tried wherever a moment survives, and the relaxation keeps the starting symmetry unless such an order lowers it. All this is at 0 K, for perfectly ordered crystals, without zero-point energy, spin–orbit coupling, a Hubbard U or long-range dispersion forces.", "caveats": ["Spin–orbit coupling, which is left out, may narrow or close this gap. In our tests on 257 tellurides, pooled over methods from PBE and r²SCAN to hybrids and G₀W₀, it took 0.2 eV off the gap in the median, and up to 0.6."]}, "caution": "Some of these results are doubtful; see the notes after them.", "values": {"volume_Å3_per_atom": 57.21, "density_g_per_cm3": 3.64, "formation_energy_eV_per_atom": -0.1, "band_gap_eV": 0.6, "least_direct_gap_eV": 0.89, "magnetic_order": "none"}, "structure": {"cell": {"a": 4.456, "c": 49.912}, "sites": [["Sb", "6c", 0, 0, 0.3746], ["Te", "3a", 0, 0, 0], ["Te", "6c", 0, 0, 0.2582]], "relaxed_in": "BLYP", "starting_structure": "a measured one from the Crystallography Open Database", "before_relaxation": {"space_group": "R-3m", "cell": {"a": 4.264, "c": 30.458}, "sites": [["Sb", "6c", 0, 0, 0.3988], ["Te", "3a", 0, 0, 0], ["Te", "6c", 0, 0, 0.2128]]}}, "measured": ["The calculation began from the structure of COD 9007590 (Anderson and Krause, Acta Crystallographica B, 1974, doi:10.1107/S0567740874004729)."], "notes_on_the_results": {"notes": ["Relaxed Sb₂Te₃: space group R-3m, 5 atoms in the primitive cell, 57.21 Å³ per atom, 3.64 g/cm³", "Neighbours: Sb has 6 Te (3 at 3.08 and 3 at 3.29 Å) [SbTe₆ octahedron, angles 85 to 93°]. Te1 has 6 Sb at 3.29 Å. Te2 has 3 Sb at 3.08 Å.", "The strongest bonds, judged by their lengths, form layers.", "DFT ends in this structure both from the starting structure and from a learned potential's guess.", "Formation energy: −0.100 eV per atom, from rhombohedral Sb (space group R-3m) and trigonal Te (space group P3_121).", "Magnetism: no moments survive from a start with parallel spins.", "Band gap (BLYP): 0.60 eV, indirect, from a point near k = (0.17, 0.07, 0.94) to Γ. The least direct gap is 0.89 eV, at a point near k = (0, 0.09, 0.6). Spin–orbit coupling, which is left out, may narrow or close this gap. In our tests on 257 tellurides, pooled over methods from PBE and r²SCAN to hybrids and G₀W₀, it took 0.2 eV off the gap in the median, and up to 0.6. Here k is in the reciprocal axes of the conventional cell."], "on_the_method": {"caveats": ["Its layers, chains or molecules are all but unbound in this functional, so its volume probably depends on where the relaxation stopped."]}}, "run_times": {"this_calculation": ["BLYP single point, 2 runs (5 atoms, 64 k-points, spin-polarised): 11 s each on 4 vCPUs (Intel Xeon).", "BLYP relaxation, unconverged (5 atoms, 121 k-points, 30 steps): 5.2 min on 4 vCPUs (Intel Xeon).", "BLYP relaxation, 8 runs (5 atoms): from 5 s (100 k-points, 2 steps) to 1.9 min (169 k-points, 11 steps) on 4 vCPUs (Intel Xeon), summing to 8.0 min.", "BLYP single point with band energies, 3 runs (5 atoms, 100 k-points): from 10 s (bands at 60 k-points) to 17 s (bands at 29 k-points) on 4 vCPUs (Intel Xeon), summing to 39 s.", "Together these used 57 vCPU-minutes."]}}